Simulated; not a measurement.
{"formula": "HfAuGa", "space_group": "P-6m2", "property": "electron–phonon coupling and superconductivity", "method": {"name": "Harmonic phonons and their coupling to the electrons by linear response in r²SCAN, without spin–orbit coupling, and then the isotropic Eliashberg equations, with an assumed μ* of 0.13, the conventional value (arXiv:cond-mat/9604124), which we take at the phonons' root mean square energy", "program": "dft", "known_error": "In our tests on 39 superconductors it gave 0.3 to 5.5 times the measured transition temperature, and typically 1.3 times, on 20 its λ was typically 1.5 times the value inferred from experiment, and a few metals that hardly superconduct, or don't, got transitions of up to 12 K."}, "notes": ["The mesh of phonons stands for a supercell 13 Å wide. The electrons' smearing of 0.4 eV, with which the phonons were calculated, can hide a weak charge-density wave. For the sums over the Fermi surface, the phonons and their coupling were interpolated onto a much denser mesh.", "A transition temperature of zero means that none was found down to 0.1 K.", "The remaining notes are on the crystal's structure and ground state.", "A real form can lie above another if it is made at high pressure or temperature. DFT can also misrank two forms, as r²SCAN puts rutile above anatase, and hcp Co above bcc."], "caution": "Some of these results are doubtful; see the notes after them.", "values": {"electron_phonon_coupling_lambda": 0.33, "lambda_by_the_element_that_moves": {"Hf": 0.14, "Au": 0.13, "Ga": 0.06}, "three_lowest_branches_share_of_lambda_percent": 24, "most_strongly_coupled_share_of_the_zone_that_gives_half_of_lambda_percent": 19, "superconducting_temperature_K": 0.0, "superconducting_temperature_at_other_mu_star_K": {"0.10": 0.12, "0.16": 0}, "superconducting_temperature_anisotropic_K": 0.0, "sommerfeld_coefficient_with_phonon_enhancement_mJ_per_K2_per_mol_of_formula_units": 3.3, "states_of_both_spins_at_fermi_level_per_eV_per_atom": 0.35, "plasma_energy_eV": 2.4, "root_mean_square_fermi_speed_1e6_m_per_s": 0.34, "coupling_weighted_logarithmic_mean_phonon_energy_meV": 11, "coupling_weighted_root_mean_square_phonon_energy_meV": 13, "lambda_times_mean_square_phonon_energy_meV2": 56, "phonon_energy_below_which_half_of_lambda_lies_meV": 11, "highest_phonon_energy_meV": 29}, "structure": {"cell": {"a": 4.323, "c": 6.715}, "sites": [["Hf", "1a", 0, 0, 0], ["Hf", "1b", 0, 0, 0.5], ["Au", "2h", "1/3", "2/3", 0.2114], ["Ga", "2i", "2/3", "1/3", 0.2919]], "relaxed_in": "r²SCAN", "starting_structure": "a calculated one from the Materials Project"}, "ground_state": {"method": "r²SCAN", "program": "dft", "energy_above_hull_meV_per_atom": 12, "magnetic_order": "none"}, "notes_on_the_results": {"notes": ["The density of states is averaged over much less than 0.1 eV, and a mean over that range differs from it.", "With an eighth of the points on the mesh for the Fermi surface, λ comes out 3% higher. The full mesh's density of states is within 3% of the converged one. The phonons' own mesh wasn't refined. At q = (0.5, 0, 0) and q = (0.5, 0, 0.5) in the reciprocal axes of the cell that is given, where a distortion would double the primitive cell, the phonons are merely interpolated, so an instability there could be missed.", "The Fermi level lies on a narrow peak, where the density of states is 35% above its mean over about 0.2 eV either way. The smeared phonons don't feel that peak, and scattering would wash it out, so λ may be too high. Spin–orbit coupling is left out, which may matter with Au.", "The remaining notes are on the crystal's structure and ground state.", "The crystal lies 12 meV per atom above another structure of this formula, one from our own calculations in space group P6_3mc."]}, "run_times": {"this_property": ["r²SCAN single point, 2 runs (6 atoms): 7 s (108 k-points) and 23 s (1,152 k-points) on 4 vCPUs (AMD EPYC).", "r²SCAN relaxation (6 atoms, 486 k-points, 3 steps): 16 s on 4 vCPUs (AMD EPYC).", "r²SCAN DFPT electron–phonon coupling with its ground state, Boltzmann resistivity and Eliashberg equations (6 atoms, 486 k-points, 18-point q-mesh, 9,216-point fine k- and q-mesh): 40 min on 60 vCPUs (AMD EPYC).", "Together these used 40 vCPU-hours."]}}